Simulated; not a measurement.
{"formula": "V2MoFe", "space_group": "P4/mmm", "property": "relaxed structure and formation energy", "method": {"name": "r²SCAN", "program": "dft", "known_error": "On magnetic metals in our tests, it missed measured formation enthalpies by 0.08 eV per atom and volumes by 2% on average. Its competing phases and elements may have used any of our builds. Put on one zero, their energies agreed within 0.13 meV per atom in nine of ten, but about one magnetic run in fifty ended in another state."}, "notes": ["A learned potential took the relaxation's first steps, and DFT finished it. No distortion of lower symmetry was looked for, except any that an order of spins or orbitals brings, so the crystal may be unstable against one.", "The hull is built from a list of measured and predicted phases of these elements, in the same method. Most of those were relaxed by a learned potential and then loosely by DFT, which in a few left the potential's cell as it was.", "In our tests the cohesive energies of 22 transition metals missed by 0.4 eV per atom on average, and a compound carries its elements' errors in proportion.", "The states at the Fermi level are averaged over about 0.1 eV.", "The formation energy is relative to bcc V, bcc Mo and ferromagnetic bcc Fe.", "r²SCAN puts the magnetic metals Cr, Fe and Co too low in energy beside many of their compounds, so one that has been made can seem unstable, most of all where that element is among its competing phases. In our tests, the formation energies of CoSb, Co₂P, Zr₂Co, HfCo₂, FeGe, FeSi and Cr₃Si lay about 0.1 to 0.2 eV per atom above measured ones, but those of Pt's alloys with Cr or Fe (CrPt₃, FePt, FePt₃ and Fe₃Pt) lay about as far below.", "r²SCAN can give a metal moments that are too large, or that the real one lacks, and can choose the wrong order."], "structure": {"cell": {"a": 4.215, "c": 3.037}, "sites": [["V", "2e", 0, 0.5, 0.5], ["Mo", "1a", 0, 0, 0], ["Fe", "1c", 0.5, 0.5, 0]], "relaxed_in": "r²SCAN", "before_relaxation": {"source": "a calculated one from the Open Quantum Materials Database", "space_group": "P4/mmm", "cell": {"a": 4.184, "c": 2.973}, "sites": [["V", "2e", 0, 0.5, 0.5], ["Mo", "1a", 0, 0, 0], ["Fe", "1c", 0.5, 0.5, 0]]}}, "values": {"formation_energy_eV_per_atom": -0.084, "energy_above_hull_meV_per_atom": 39, "cohesive_energy_eV_per_atom": 4.99, "band_gap_eV": 0.0, "states_at_fermi_level_per_eV_per_atom": 0.62, "unenhanced_sommerfeld_coefficient_mJ_per_K2_per_mol_of_atoms": 1.46, "density_g_per_cm3": 7.81, "volume_Å3_per_atom": 13.49, "magnetic_order": "ferrimagnetic", "kind_of_order_is_decided_in_this_method": true, "net_moment_μB_per_formula_unit": 0.63, "dimensions_of_bonding": 3, "is_polar": false, "nearest_neighbours_Å": {"V–Fe": 2.6, "V–Mo": 2.6}, "neighbours": {"V": "4 Mo at 2.60 Å, 4 Fe at 2.60 Å and 6 V (4 at 2.98 and 2 at 3.04 Å)", "Mo": "8 V at 2.60 Å, 4 Fe at 2.98 Å and 2 Mo at 3.04 Å", "Fe": "8 V at 2.60 Å, 4 Mo at 2.98 Å and 2 Fe at 3.04 Å"}, "lowest_mixture_of_other_formulas": [{"formula": "V3Mo2", "space_group": "R-3m", "share_of_atoms": 0.625, "formation_energy_eV_per_atom": -0.121, "structure_is_by_analogy": true}, {"formula": "VFe2", "space_group": "I4/mmm", "share_of_atoms": 0.375, "formation_energy_eV_per_atom": -0.127, "structure_is_by_analogy": true}], "energy_above_that_mixture_meV_per_atom": 39}, "notes_on_the_results": {"notes": ["Another structure of this formula, one built by analogy with a form of V₂CrFe, in space group Fm-3m, lies 7 meV per atom below the crystal. That structure has a formation energy of −0.091 eV per atom and 13.5 Å³ per atom, and is listed with 4 atoms in its primitive cell. On its own mesh of k-points, that structure's gap is zero in r²SCAN."]}, "run_times": {"relaxation_and_ground_state": ["The learned potential PET-OMat, first guess at the structure, which DFT may not use (4 atoms): 8 s on 4 vCPUs (Intel Xeon).", "r²SCAN single point (4 atoms, 160 k-points, spin-polarised): 8 s on 4 vCPUs (Intel Xeon).", "r²SCAN relaxation (4 atoms, 700 k-points, spin-polarised, 6 steps): 22 s on 4 vCPUs (Intel Xeon).", "r²SCAN relaxation, 3 runs (spin-polarised): from 12 s (4 atoms, 3,630 k-points, 5 steps) to 75 s (8 atoms, 864 k-points, 4 steps) on 16 vCPUs, summing to 1.9 min.", "r²SCAN single point, 12 runs (light settings): from 6 s (4 atoms, 588 k-points, spin-polarised) to 35 s (8 atoms, 288 k-points, spin-polarised) on 4 vCPUs, summing to 3.2 min.", "r²SCAN single point (8 atoms, 864 k-points, spin-polarised): 27 s on 16 vCPUs (Intel Xeon).", "r²SCAN single point with band energies (4 atoms, 3,630 k-points, bands at 354 k-points, spin-polarised): 8 s on 16 vCPUs (AMD EPYC).", "Together these used 54 vCPU-minutes."]}}